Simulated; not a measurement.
{"formula": "Al4(P2S6)3", "space_group": "C2", "property": "point defect", "of": {"defect": "interstitial H"}, "method": {"name": "r²SCAN+rVV10 supercell at one k-point, searched from several starting structures in PBEsol, corrected for its size, and set against HSE06's band edges", "program": "VASP 6.6.1, with our DFT code for the band edges and the permittivity, and pydefect 0.10.1 for the correction", "known_error": "Hydrogen's levels were 0.07 eV from measured ones on average in eight semiconductors, though in wide gaps it came out deep where a shallow state is also seen; formation energies were 0.5 eV off for Schottky and Frenkel pairs, nearly all in halides, and a like calculation of neutral oxygen vacancies was 0.8 eV off."}, "notes": ["Charges from +1 to −1 were calculated, in a supercell of 56 atoms whose images lie 10.2 Å apart. There, at one mean-value k-point, away from Γ, VASP relaxed 13 defect structures with PBEsol, and then, with r²SCAN+rVV10, the best at each charge that the defect held. A relaxation stops, often at its first step in the second functional, once it is predicted to gain under 4 meV more in the first or 8 meV in the second, and that gain is counted. One that runs out of steps may have up to 50 meV left. The size correction (after Kumagai and Oba) uses a static permittivity of 4.6 to 11.2 by axis.", "Only its likeliest places were calculated, so a lower one may have been missed. Only the nearest neighbours are listed, so longer bonds may be left out. HSE06 often makes so wide a gap too narrow, by a few tenths of an eV or, in the widest, by over 2 eV, so levels may lie further from one edge or both than is given, and one just inside the true gap may be missed. The edges' error also passes into the formation energies of charged states, and of those with a shallow or localised carrier.", "The remaining notes are on the crystal's structure and ground state.", "The gap in r²SCAN+rVV10 is typically 20 to 30% too narrow, by our tests."], "values": {"host_band_gap_eV": 3.21, "stable_charges": [1, -1], "transition_levels": [{"charges": "+1/-1", "above_valence_band_eV": 1.87, "below_conduction_band_eV": 1.33}], "formation_energy_with_fermi_level_at_valence_band_top_eV": {"+1": -0.3, "0": 1.81, "-1": 3.44}, "formation_energy_with_fermi_level_in_mid_gap_eV": 1.3, "growth_for_these_energies": {"favours_the_defect": "most", "chemical_potentials_from_elements_at_0_K_eV": {"H": -0.71}, "in_equilibrium_with": ["H₂ gas at 1000 K and 1 bar"]}, "capture_of_a_carrier": {"charge_before": -1, "captures": "hole", "zero_phonon_line_eV": 1.63, "relaxation_energy_eV": 0.91, "mean_phonon_energy_meV": null, "huang_rhys_factor": null, "classical_barrier_to_nonradiative_capture_eV": null, "emission_peak_if_radiative_eV": 0.72, "emission_width_at_300_K_eV": 0.6}}, "structure": {"cell": {"a": 17.579, "b": 10.152, "c": 6.72, "beta": 106.93}, "sites": [["Al", "2a", 0, 0, 0], ["Al", "2a", 0, 0.3489, 0], ["Al", "4c", 0.1741, 0.5222, 0.0011], ["P", "4c", 0.015, 0.6827, 0.1686], ["P", "4c", 0.1462, 0.1757, 0.8327], ["P", "4c", 0.1881, 0.1874, 0.1693], ["S", "4c", 0.08, 0.8466, 0.2535], ["S", "4c", 0.0773, 0.0158, 0.7556], ["S", "4c", 0.0784, 0.1773, 0.2327], ["S", "4c", 0.0853, 0.5127, 0.2326], ["S", "4c", 0.087, 0.6712, 0.7557], ["S", "4c", 0.0859, 0.3555, 0.7675], ["S", "4c", 0.246, 0.3584, 0.2469], ["S", "4c", 0.2467, 0.1782, 0.7478], ["S", "4c", 0.2485, 0.5214, 0.7483]], "relaxed_in": "r²SCAN+rVV10", "starting_structure": "a calculated one from the Materials Project"}, "ground_state": {"method": "r²SCAN+rVV10", "program": "our DFT code", "energy_above_hull_meV_per_atom": 0, "magnetic_order": "none"}, "notes_on_the_results": {"notes": ["Aligned by the mean electrostatic potential, HSE06's valence-band top lies 0.43 eV below r²SCAN+rVV10's, and its conduction-band bottom 0.21 eV above r²SCAN+rVV10's, whose gap is 2.57 eV with the supercell's settings. Unless it is said below, a deep level stays put while those edges move, so its depth changes by that edge's shift.", "The level (+1/−1) takes more than one electron at once (negative U), and there the charge 0 lies 0.24 eV higher.", "At a charge of +1, it has 1 S at 1.36 Å. At a charge of −1, it has 1 P at 1.39 Å.", "At a charge of −1 the defect can capture a hole from the valence-band top, which frees 1.63 eV. The atoms then rearrange, by 6.5 amu^½ Å in mass-weighted distance, and give 0.91 eV to phonons, so the emission peaks at 0.72 eV. Of that relaxation, 0.09 eV is the correction for the cell's size, mostly for the ions' polarisation beyond it. The motion and its forces are only those within the cell. An atom moves by 1.5 Å or more, so that distance is too long if a like site lies nearer. By the forces that set off that motion, the phonons' mean energy is 57 meV, and so the Huang–Rhys factor is 16. That makes the band 0.54 eV wide at half its height in the cold, and 0.60 eV at 300 K. The two states' parabolas cross 0.14 eV up, which is the classical barrier to capture without light. Any error in HSE06's gap passes into these energies. This capture is at the level (0/−1), 1.63 eV above the valence-band top and 1.57 eV below the conduction-band bottom. That isn't among the levels above, since the state at a charge of 0 misses being stable by 0.24 eV where it comes nearest. In that state, with one unpaired electron and 87% of the atoms' spin on one P and three S, it has 1 S at 1.34 Å. One pair of parabolas doesn't describe so long a move, so the phonons' energy, the Huang–Rhys factor and the barrier can't be trusted. In our tests in GaN, this method's emission peaks were 0.15 to 0.9 eV too low.", "H₂ is taken as no richer than at 1000 K and 1 bar, and all else is at 0 K. Steam and hydrogen's other gaseous compounds are counted only as solids at 0 K, so in a crystal that hydrogen reduces easily the true formation energy is higher. With the Fermi level less than 0.30 eV above the valence-band top its energy is below zero, so it would form until it had pushed the Fermi level back."]}, "run_times": {"this_property": ["Our DFT code, r²SCAN single point (28 atoms, 24 k-points): 21 s on 4 vCPUs (AMD EPYC).", "Our DFT code, r²SCAN single point (28 atoms, 60 k-points): 12 s on 16 vCPUs (AMD EPYC).", "Our DFT code, r²SCAN single point with band energies, 3 runs (28 atoms): from 12 s (24 k-points, bands at 17 k-points) to 31 s (24 k-points, bands at 67 k-points) on 16 vCPUs (AMD EPYC), summing to 55 s.", "Our DFT code, HSE06 single point with band energies (28 atoms, 30 k-points, bands at 3 k-points): 3.5 min on 32 vCPUs (AMD EPYC).", "Our DFT code, r²SCAN DFPT Γ-point phonons, permittivity and Born charges with their ground state (28 atoms, 32 k-points, further k-points of its own for the field's response): 3.2 min on 16 vCPUs (AMD EPYC).", "pydefect, finite-size charge corrections, 14 runs: 2 s each on 4 vCPUs, summing to 28 s.", "Its runs, timed or not, include those on the perfect crystal, and any on an element, but not those behind its hull of competing phases."]}}